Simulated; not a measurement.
{"formula": "Ca3SeS2", "space_group": "P-3m1", "property": "orbital make-up of the electronic states", "method": {"name": "r²SCAN, with Löwdin's projections of the states", "program": "our DFT code", "known_error": "In our tests on 61 crystals, our DFT code and VASP agreed within 0.05 eV on a centre and 1 point on a share nine times in ten, but another choice of orbitals often changes a share by 10 to 60% of itself, and typically moves a centre by 0.1 eV, or by 0.3 for an early metal's d and 0.7 for a metal's p."}, "notes": ["Our DFT code projects the states on free atoms' orbitals, made orthogonal by Löwdin's method, and our own script averages over energy, so counts and shares are approximate.", "A shell's centre is the mean energy of the middle 80% of its filled states, over all its element's atoms, and its marks are the means around their 10% and 90% points. Its count includes its share of the bonds, so a formally empty shell has one too.", "Energies are from the valence-band top, and states are counted down to −17 eV. A shell may have gaps between its marks, so its centre is a mean and needn't be a level. Weight in a distant band can pull a mark far out, and the centre too.", "The shares of the highest filled and the lowest empty state are means over any states that are degenerate with them. Those within 0.3 eV can differ, since a flatter band nearby can outweigh that state.", "The rest of the states lies in shells that aren't named, such as most elements' outer s, or in no orbital, as between the atoms. Most metals' empty p shells aren't projected on, so their neighbours' counts and shares take in part of that weight.", "The empty d shell of Ca is projected on for the shares, and not for the counts.", "The d shell of Ca is wide enough to take in part of the neighbours' states, so its weight in the filled states can be too high.", "These states are calculated without spin–orbit coupling, which would split Se 4p.", "The remaining notes are on the crystal's structure and ground state.", "The gap in r²SCAN is typically 20 to 30% too narrow, by our tests."], "structure": {"cell": {"a": 4.083, "c": 10.008}, "sites": [["Ca", "1a", 0, 0, 0], ["Ca", "2d", "1/3", "2/3", 0.3255], ["Se", "1b", 0, 0, 0.5], ["S", "2d", "1/3", "2/3", 0.8372]], "relaxed_in": "r²SCAN", "starting_structure": "a calculated one from the Open Quantum Materials Database"}, "values": {"filled_shells": {"Se 4p": {"electrons_per_atom": 5.4, "centre_eV": -1.34, "lower_mark_eV": -2.5, "upper_mark_eV": -0.5}, "S 3p": {"electrons_per_atom": 5.4, "centre_eV": -1.72, "lower_mark_eV": -2.7, "upper_mark_eV": -1.0}}, "shares_within_0.3_eV_of_the_valence_band_top_percent": {"Se 4p": 65, "S 3p": 26, "Ca 3d": 8, "the rest": 1}, "shares_within_0.3_eV_of_the_conduction_band_bottom_percent": {"Ca 3d": 92, "S 3p": 1, "Se 4p": 1, "the rest": 6}, "shares_of_the_highest_filled_state_percent": {"Se 4p": 64, "S 3p": 32, "Ca 3d": 3, "the rest": 1}, "shares_of_the_lowest_empty_state_percent": {"Ca 3d": 94, "the rest": 6}}, "ground_state": {"method": "r²SCAN", "program": "our DFT code", "energy_above_hull_meV_per_atom": 7, "magnetic_order": "none"}, "run_times": {"this_property": ["Our DFT code, r²SCAN single point with density of states, 2 runs (6 atoms, 147 k-points, 1,536-point k-mesh for the density of states): 7 to 8 s each on 16 vCPUs (AMD EPYC).", "Of these, the runs added for the analysis of the shells (methods run: r²SCAN) used 1.9 vCPU-minutes.", "Of these, the runs added for the analysis of the band edges (methods run: r²SCAN) used 2.1 vCPU-minutes.", "A calculation may also rest on runs that weren't added for it."]}}